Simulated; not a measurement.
{"material": "A monolayer of SnS, of SnS's type", "series": ["A monolayer of SnS: the biaxial strain changes", "A monolayer of SnS: the strain along x (with y held) changes", "A monolayer of SnS: the strain along y (with x held) changes", "Monolayers of SnS's type, with X and S: the element X changes", "Monolayers of SnS's type, with Sn and X: the element X changes", "Monolayers of SnS's type, with X and S above, Sn and S below: the element X changes", "Monolayers of SnS's type, with Sn and S above, X and S below: the element X changes", "Monolayers of SnS's type, with Sn and S above, Sn and X below: the element X changes"], "method": "Plane-wave PAW DFT in VASP, with static nuclei and a dipole correction, for a free-standing layer. It's relaxed in r²SCAN+rVV10 at 500 eV and 10×10 k-points, and everything is relaxed again in each of r²SCAN, PBEsol and LDA. The polar form's lattice is relaxed. HSE06 gives single points on the r²SCAN+rVV10 structures, at 350 eV and 8×8 k-points. The RPA is a single point on PBEsol's orbitals at the r²SCAN+rVV10 structures, at 350 eV and 6×6 k-points in a cell 14 Å high, extrapolated from a response of up to 150 eV, without its long-wave term. Levels are generalised Kohn–Sham ones, on the mesh and the lines of symmetry, or for HSE06 on its mesh and at the main method's edges and valleys. Spin–orbit coupling is left out unless it's named, and starts with spin were tried in r²SCAN+rVV10. The layer's type of structure is assumed, and it may never have been made in that form. The polar form is tested by shaking it and relaxing it again without symmetry, in one cell. A reversal is the same in every cell, on the polar form's lattice. Its path is a climbing-image elastic band without symmetry, by way of the lowest of several forms that lie midway between the polarities. Any other of those that lies under that band's top gets a band too, and the lowest top, to within 1%, is the barrier. It's tested for a lower way beside it, by its curvatures or, if it's a midway form, by a shake. HSE06's barrier, like the RPA's, is only the highest of its energies at the summits and wells of r²SCAN+rVV10's path, and not its own saddle's. Real layers switch by nuclei and moving walls, so the barrier gives no coercive field or Curie temperature. The FFT grids are set by hand, so that compared runs share them, and VASP warns wherever one is under its accurate size.", "definitions": "The layer has two puckered planes, in a rectangular cell of 4 atoms. Its polar shift is the metals' along x (armchair), against the chalcogens that they face across the layer. The polarisation is the dipole per area, from Berry phases on the straight way from no shift, and the effective charge is a metal's share of that dipole over the shift. The barrier is the top of the path over the polar form, with that form's lattice held. A free lattice could instead turn its polar axis by way of the form with the shift along the diagonal, which lies far lower.", "known_errors": ["Against measurements, r²SCAN+rVV10's mean absolute error, as a share of their mean, is 0.4% for lattice constants (16 values; 8% in changes between like cases, with 15 of 16 the right way; mark met); 21% for polar displacements in the types of NbOI₂ and CuInP₂S₆ (8 values, mostly too low; 33% in changes between like cases, with 5 of 5 the right way; mark missed); 5% for the metals' pairing in NbOI₂'s type (3 values, mostly too high; 16% in changes between like cases, with 3 of 3 the right way; mark met); and it's right on whether one cell is polar, antipolar or centred for 17 of 17 compounds (mark met). The marks are our own, and were set beforehand. Nearly all those measurements are of bulk crystals, and some at room temperature. They don't include the lattices of SnS, SnSe, GeS or GeSe, on which the methods differ far more.", "Polarisations and barriers weren't checked against measurements. In an early sample of these monolayers, r²SCAN+rVV10's barriers differ from the RPA's by 4.6% (4 cases, mostly above, and 8% at worst). A barrier depends steeply on the lattice. Repeats with other shakes and four times the search found no lower form, and moved the relaxed barriers by up to 0.2 meV a cell in SnS, GeSe and In₂Se₃, and 2.5 meV (0.9%) in CuInP₂S₆.", "In an early sample, Quantum ESPRESSO differs from VASP by 0.1% (2 cases, mostly below, and 0.8% at worst) in the polarisation, and 3.0% (2 cases, and 47% at worst) in the barrier. Each such percentage is the sum of the differences' sizes over the sum of the values'. A later case can differ by more than the sample's worst.", "Band edges and gaps weren't checked against measurements. These methods' gaps, HSE06's included, are usually under a free layer's quasiparticle gap."], "verdict": {"r²SCAN+rVV10": "The polar form is a local minimum.", "r²SCAN": "The polar form is a local minimum.", "PBEsol": "The polar form is a local minimum.", "LDA": "The polar form is a local minimum.", "methods_agree_on_whether_it_has_a_stable_polar_form": "yes"}, "form_relaxed_from_a_polar_start": {"r²SCAN+rVV10": {"lattice_A": [4.336, 3.965], "thickness_A": 2.97, "polar_shift_A": 0.427}, "r²SCAN": {"lattice_A": [4.485, 3.946], "thickness_A": 2.94, "polar_shift_A": 0.511}, "PBEsol": {"lattice_A": [4.088, 4.045], "thickness_A": 2.83, "polar_shift_A": 0.146}, "LDA": {"lattice_A": [4.028, 4.001], "thickness_A": 2.88, "polar_shift_A": 0.115}, "r²SCAN+rVV10_bonds_A": ["Sn: 1 S at 2.57, 2 S at 2.67, 2 S at 3.29"], "polarisation_pC_per_m": {"r²SCAN+rVV10": 343.0, "r²SCAN": 385.0, "PBEsol": 138.0, "LDA": 113.0, "HSE06": 341.0}, "effective_charge_e": {"r²SCAN+rVV10": 4.3, "r²SCAN": 4.2, "PBEsol": 4.9, "LDA": 5.0, "HSE06": 4.3}, "gap_eV": {"r²SCAN+rVV10": 1.862, "r²SCAN": 1.914, "PBEsol": 1.243, "PBEsol with spin–orbit coupling": 1.178, "LDA": 1.174, "HSE06": 2.206}, "valence_and_conduction_edges_against_the_vacuum_above_eV": {"r²SCAN+rVV10": [-4.932, -3.07], "r²SCAN": [-5.013, -3.099], "PBEsol": [-4.451, -3.208], "PBEsol with spin–orbit coupling": [-4.455, -3.277], "LDA": [-4.612, -3.438], "HSE06": [-5.109, -2.903]}, "their_places": {"r²SCAN+rVV10": ["Γ", "0.80 of the way from Γ to Y"], "PBEsol with spin–orbit coupling": ["0.80 of the way from Γ to X", "0.80 of the way from Γ to Y"], "HSE06": ["Γ", "0.80 of the way from Γ to Y"]}}, "other_forms'_energies_on_that_lattice_meV_per_cell": {"with no polar shift": {"r²SCAN+rVV10": 124.56, "r²SCAN": 232.14, "PBEsol": 2.2, "LDA": 0.85, "HSE06": 116.41}, "with the shift turned along y": {"r²SCAN+rVV10": 114.15, "r²SCAN": 215.86, "PBEsol": 1.85, "LDA": 0.73}, "with the cell's two metals shifted opposite ways": {"r²SCAN+rVV10": 73.58, "r²SCAN": 98.51, "PBEsol": "relaxes to no shift", "LDA": "relaxes to no shift"}, "relaxed from a start with the two planes slid opposite ways, and the metals close together between the chalcogens": {"r²SCAN+rVV10": 395.46, "r²SCAN": 322.27, "PBEsol": 435.24, "LDA": 473.8}}, "other_forms'_energies_on_their_own_lattices_meV_per_cell": {"with no polar shift": {"r²SCAN+rVV10": 45.66, "r²SCAN": 72.24, "PBEsol": 1.33, "LDA": 0.58}, "with the shift along the diagonal": {"r²SCAN+rVV10": 26.57, "r²SCAN": 43.77, "PBEsol": 0.65, "LDA": 0.31}}, "reversal_with_the_lattice_held": {"barrier_meV_per_cell": {"r²SCAN+rVV10": 95.31, "r²SCAN": 163.43, "PBEsol": 2.04, "LDA": 0.76, "HSE06": 88.84, "RPA@PBEsol": 91.54}, "methods_agree_that_the_top_is_above_the_polar_form": "yes", "route": {"r²SCAN+rVV10": "By the form with the cell's two metals shifted opposite ways, with a top on each side of that.", "r²SCAN": "By the form with the cell's two metals shifted opposite ways, with a top on each side of that.", "PBEsol": "By the form with the shift turned along y, which is its top to within 0.5 meV.", "LDA": "By the form with the shift turned along y, which is its top to within 0.5 meV."}, "r²SCAN+rVV10_path": {"note": "The second half is the first one's image.", "distance_over_all_atoms_A": [0.0, 0.14, 0.3, 0.46, 0.59, 0.75], "energy_meV_per_cell": [0.0, 20.5, 75.1, 95.3, 85.5, 73.6], "polar_shift_A": [0.43, 0.35, 0.23, 0.12, 0.05, 0.0], "bonds_at_the_top_A": ["Sn: 1 S at 2.54, 1 S at 2.78, 1 S at 2.93, 1 S at 3.00, 1 S at 3.14", "Sn: 1 S at 2.56, 1 S at 2.71, 1 S at 2.75, 1 S at 3.20, 1 S at 3.23"], "largest_force_left_at_the_top_eV_per_A": 0.006}}, "other_forms_in_larger_cells": {"search": "The learned potential PET-MAD relaxed 96 shaken starts in cells of 1×1, 2×1, 1×2, 3×1 and 2×2, on the polar form's lattice. r²SCAN+rVV10 then roughly relaxed its lowest other forms, which can lead back to one that is listed above.", "r²SCAN+rVV10": [{"cell": "2×2", "energy_over_the_polar_form_meV_per_cell": 29.0, "space_group_within_0.1_A": "Pc", "size_of_its_step_V": 0.0, "thickness_A": 2.96}, {"cell": "2×2", "energy_over_the_polar_form_meV_per_cell": 28.0, "space_group_within_0.1_A": "Pc", "size_of_its_step_V": 0.0, "thickness_A": 2.96}]}, "second_code": {"method": "PBEsol in Quantum ESPRESSO, with PseudoDojo's norm-conserving potentials at 90 Ry, on VASP's structures", "barrier_meV_per_cell": {"VASP": 2.04, "Quantum ESPRESSO": 1.08}, "polarisation_pC_per_m": {"VASP": 138.0, "Quantum ESPRESSO": 138.0}}, "r²SCAN+rVV10_structure_relaxed_from_a_polar_start": {"cell_A": [[4.3359, 0.0, 0.0], [0.0, 3.9647, 0.0], [0.0, 0.0, 17.0]], "fractional_positions": {"Sn": "0.0947 0.0000 0.5873; 0.5947 0.5000 0.4127", "S": "0.4962 0.5000 0.5618; 0.9962 0.0000 0.4382"}}, "run_times": ["a search for other forms with the learned potential PET-MAD (16 atoms): 55 s on 16 vCPUs (Intel Xeon).", "PBEsol single point in Quantum ESPRESSO, 2 runs (4 atoms): 62 to 93 s each on 16 vCPUs (Intel Xeon)."]}